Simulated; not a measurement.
{"fragment": "COOH", "formula": "CHO2", "covered_by": "CH2CHCH2*, 3 in the cell, or 2.9 a nm²", "face": "Ir(111)", "about": "Part of a network of reactions for the thermal atomic layer deposition of Ir on itself. The slab was cut from the crystal at rev-vdW-DF2's lattice (a = 3.859 Å), and is 11.1 Å thick, with its lowest 67% of atoms held. In rev-vdW-DF2's tests of this slab with Cl, CO and an adatom, a finer k-mesh than the energies' moved an energy of adsorption by up to 0.02 eV (1.0%), a wider cell (where the site was the same) by 0.05 eV (2.3%), and more held layers by 0.06 eV (2.9%), where the percentages are of those energies' mean size.", "method": "Plane-wave PAW DFT in our DFT code. rev-vdW-DF2 made the structures and vibrations, from starts that learned potentials proposed, and r²SCAN+rVV10, optB88-vdW and RPBE are single points on those structures. optB88-vdW is close kin to rev-vdW-DF2, so their agreement shows little. RPBE has no dispersion, so it binds large fragments too weakly, to the slab and to each other. A star marks what is adsorbed. Energies are electronic, with no zero-point energy unless they say so. PET-MAD ran with D3 dispersion. The slab is Ir96, with its lowest 64 atoms held, in a cell of 1.03 nm² by 27.5 Å, with a dipole correction. Its k-mesh is 2×2 shifted for structures and 3×3 shifted for energies, which are extrapolated from a Gaussian smearing of 0.2 eV. Each energy had a search for lower electronic states. rev-vdW-DF2's also tested for a magnet, and the other methods have spin only where it found one. In a bond or a structure the slab's atoms are marked (s) and the layer's (l), and z is from the slab's highest atom under the layer alone. Atoms count as bonded within 1.22 times the sum of their covalent radii plus 0.1 Å, and hollows of different stacking aren't told apart. Wavenumbers are with the slab held still, so by the reduced mass the stretch of a bond to one of its atoms is too low, by up to about half where that atom is much the lighter. The layer is held still too, so the stretch of a heavy atom's bond to one of its light atoms can be several times too low. The layer's copies are spectators, and whatever the equation names is added to them. Every structure has that same count, which stay whole on the slab but are arranged anew, and its energy is taken against the layer alone, as its own search arranged it, which needn't be the lowest way. What is added can squeeze the spectators into the rest of a small cell, which can cost more than on a wide face at this coverage. Only a metal atom that is added, bare or in a complex, may bond to spectators, and not if one of its ligands is their like. Any other bond to one counts as another species, and so as another step. Whether such a layer would form, or last at a process's temperature, isn't tested here.", "the_layer_alone_in_rev-vdW-DF2": {"copies_by_their_bonds": {"C to 1 Ir (×3)": 3}}, "known_errors": ["Against 9 binding energies of H, O and small molecules on Ru, Rh and Ir, derived from measurements, the mean absolute error was 0.33 eV (29% of the mean size) in rev-vdW-DF2, 0.49 (43%) in r²SCAN+rVV10, 0.33 (29%) in optB88-vdW and 0.29 (25%) in RPBE. In rev-vdW-DF2, all of them were too strong. RPBE's error is mostly that of NH₃ and two alkanes, which it binds too weakly or not at all. In rev-vdW-DF2, 7 differences between them of over 0.2 eV (0.61 on average) were 25% off, and 100% had the right sign. So rev-vdW-DF2 missed our pass mark (0.2 eV and 25%, with differences under 50% off and 85% right in sign). Trends between faces are barely tested. No measured case had a halogen, a precursor or a large ligand, or was on Mo or a compound.", "That check is of clean faces. Among spectators only two values were checked, water's binding among O on Ru and CO's barrier to burning among O on Rh (with 0.44 of a layer, against the measured 0.5), and the mean absolute error was 0.18 eV (20% of the mean size) in rev-vdW-DF2, 0.33 (37%) in r²SCAN+rVV10, 0.18 (21%) in optB88-vdW and 0.27 (30%) in RPBE. These are too few for a pass.", "A lower arrangement may exist. A fragment that is no step's reactant has seldom had such a start.", "Of 161 random states and tops on covered faces, a search twice as long from another seed found one lower by over 0.1 eV for 29 (18%), by 1.12 eV at most, and only a higher one for 25. It found one for 1 of the 2 that had none.", "In 14 random cases with no spin in the narrower cells, VASP's r²SCAN+rVV10 gave the saddles' heights over their two ends within 0.008 eV of this program's on average (1.0% of their mean size), and 0.04 eV at worst."], "search": "The learned potential PET-MAD relaxed 72 starts, and then 32 changes to the lowest. Some were set aside, as it bonded to a spectator (10 starts); a spectator broke up (2 starts); it broke up (1 start). Another learned potential relaxed the lowest again. DFT relaxed 5 of the proposed structures.", "reaction": "2 H2O(g) + CH4(g) → COOH* + 3.5 H2(g)", "its_energy_eV": {"covered": {"rev-vdW-DF2": 1.08, "r²SCAN+rVV10": 1.05, "optB88-vdW": 1.04, "RPBE": 2.37, "range": "1.33 eV, 96% of their mean size (0.04 eV without RPBE)", "signs": "agree"}, "clean": {"rev-vdW-DF2": 1.02, "r²SCAN+rVV10": 1.05, "optB88-vdW": 0.98, "RPBE": 1.9}}, "rise_from_the_clean_face_eV": {"rev-vdW-DF2": 0.05, "r²SCAN+rVV10": 0.0, "optB88-vdW": 0.06, "RPBE": 0.47, "range": "0.47 eV, 324% of their mean size (0.06 eV without RPBE)", "signs": "too near zero to tell"}, "in_rev-vdW-DF2": {"bonded": "O to 1 Ir; C to 1 Ir", "bonded_on_the_clean_face": "O to 1 Ir; C to 1 Ir", "bonds_to_the_slab_Å": {"O1–Ir(s)": [2.22], "C2–Ir(s)": [1.97]}, "own_bonds_Å": {"O1–C2": 1.27, "C2–O3": 1.35, "O3–H4": 0.98}, "bader_charge_e": -0.37, "bader_charges_e": {"O1": -1.09, "C2": 1.23, "O3": -1.08, "H4": 0.56}, "work_function_eV": {"the_layer_alone": 4.14, "with_it": 4.39}, "wavenumbers_cm-1": "89 141 199 294 371 529 590 697 1110 1214 1417 3509", "to_the_nearest_spectators_Å": ["O1–H(l) 2.18", "H4–H(l) 2.19", "O1–H(l) 2.34"], "structure_Å": "O1 0.00 0.00 1.89; C2 -0.80 -0.96 1.70; O3 -1.45 -1.40 2.80; H4 -2.12 -2.04 2.47; Ir(s) 0.35 0.62 -0.21; Ir(s) -1.04 -1.69 -0.12; H(l) -1.19 1.75 2.42; H(l) -1.34 -4.08 2.21; H(l) 2.30 -0.26 2.28"}, "run_times": ["a search for a fragment's layers with the learned potential PET-MAD (152 atoms): 3,305 s on 16 vCPUs (AMD EPYC).", "anneals by molecular dynamics, and relaxations with a learned potential, and not DFT (120 atoms): 92 s on one shared H100.", "relaxations with a learned potential, and not DFT, 2 runs (120 to 124 atoms): 2 s each on one shared H100.", "rev-vdW-DF2 relaxation of a slab in our DFT code, 10 runs (120 to 124 atoms): 122 to 283 s each on 16 vCPUs (AMD EPYC, Intel Xeon).", "rev-vdW-DF2 single point on a slab in our DFT code, with a search for lower electronic states, 4 runs (120 to 124 atoms): 62 to 615 s each on 16 vCPUs (AMD EPYC).", "a search for a fragment's poses with the learned potential PET-MAD (100 atoms): 265 s on 16 vCPUs (AMD EPYC).", "a search for a fragment's poses among spectators with the learned potential PET-MAD (124 atoms): 456 s on 16 vCPUs (Intel Xeon).", "r²SCAN+rVV10 single point on a slab in our DFT code, with a search for lower electronic states, 2 runs (120 to 124 atoms): 283 to 332 s each on 16 vCPUs (AMD EPYC).", "optB88-vdW single point on a slab in our DFT code, with a search for lower electronic states, 2 runs (120 to 124 atoms): 81 to 86 s each on 16 vCPUs (AMD EPYC).", "RPBE single point on a slab in our DFT code, with a search for lower electronic states, 2 runs (120 to 124 atoms): 95 to 234 s each on 16 vCPUs (AMD EPYC, Intel Xeon).", "rev-vdW-DF2 force constants of an adsorbate by finite differences in our DFT code (124 atoms): 590 s on 16 vCPUs (AMD EPYC)."]}